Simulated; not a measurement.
{"formula": "Y8Sb3Te4", "space_group": "C2/m", "property": "electric field gradients and quadrupole couplings", "method": {"name": "r²SCAN+rVV10", "program": "dft", "known_error": "In our tests on 74 crystals, 83 quadrupole couplings of various elements lay typically 10% from the measured ones, and within 25% four times in five, though small ones can be far off."}, "notes": ["The gradients are for atoms at rest. Vzz is the tensor's principal value of largest size. A coupling is the size of eQVzz/h, for the isotope's tabulated quadrupole moment Q (Stone, IAEA, INDC(NDS)-0833, 2021). A site's number counts its element's sites in the structure's order.", "Spin–orbit coupling is left out, which can move the gradients at and beside Sb and Te. In our tests it moved some heavy elements' by next to nothing, and Bi's in Bi₂Se₃ by over half."], "caution": "Some of these results are doubtful; see the notes after them.", "structure": {"cell": {"a": 12.174, "b": 12.194, "c": 8.604, "beta": 134.84}, "sites": [["Y", "4g", 0, 0.2463, 0], ["Y", "4h", 0, 0.2443, 0.5], ["Y", "4i", 0.2397, 0, 0.495], ["Y", "4i", 0.2436, 0, 0.9928], ["Sb", "2a", 0, 0, 0], ["Sb", "4f", 0.25, 0.25, 0.5], ["Te", "2b", 0, 0.5, 0], ["Te", "2d", 0, 0.5, 0.5], ["Te", "4e", 0.25, 0.25, 0]], "relaxed_in": "r²SCAN+rVV10", "starting_structure": "a calculated one from the Alexandria database"}, "values": {"sites": {"Y1": {"Vzz_1e21_V_per_m2": -2.93, "asymmetry": 0.93}, "Y2": {"Vzz_1e21_V_per_m2": -4.8, "asymmetry": 0.48}, "Y3": {"Vzz_1e21_V_per_m2": 4.91, "asymmetry": 0.63}, "Y4": {"Vzz_1e21_V_per_m2": -2.46, "asymmetry": 0.62}, "Sb1": {"Vzz_1e21_V_per_m2": 2.05, "asymmetry": 0.08, "Vzz_axis": "at 90° to its shortest bond (to Y)", "isotope": "121Sb", "quadrupole_coupling_size_MHz": 26.9, "highest_NQR_line_MHz": 8.07}, "Sb2": {"Vzz_1e21_V_per_m2": -1.73, "asymmetry": 0.76, "Vzz_axis": "at 57° to its shortest bond (to Y)", "isotope": "121Sb", "quadrupole_coupling_size_MHz": 22.7, "highest_NQR_line_MHz": 6.25}, "Te1": {"Vzz_1e21_V_per_m2": -2.05, "asymmetry": 0.95}, "Te2": {"Vzz_1e21_V_per_m2": -1.06, "asymmetry": 0.89}, "Te3": {"Vzz_1e21_V_per_m2": 2.6, "asymmetry": 0.45}}}, "ground_state": {"method": "r²SCAN+rVV10", "program": "dft", "energy_above_hull_meV_per_atom": 71, "magnetic_order": "none"}, "notes_on_the_results": {"notes": ["At Sb1, a coarser mesh of k-points changes the gradient by 8%.", "At Sb2, a coarser mesh of k-points changes the gradient by 10%.", "By Löwdin's projections, Sb1's p orbital along the axis of Vzz holds 1.32 electrons, and the two across it 1.33 each on average; Sb2's p orbital along the axis of Vzz holds 1.35 electrons, and the two across it 1.34 each on average. These counts move charge from anions to cations, so they compare only between sites with like neighbours, and to about 0.03 electron. In our tests an imbalance of under 0.2 electron followed the gradient poorly.", "At Y1, Y2, Y3, Y4, Te1, Te2 and Te3, a coarser mesh of k-points may change the gradient by up to a quarter, or by 0.04 × 10²¹ V/m² where it is small.", "Where the asymmetry is near 1, Vzz's sign and axis say little."]}, "run_times": {"this_property": ["r²SCAN+rVV10 single point with electric field gradients, 2 runs (15 atoms): 31 s (192 k-points) and 59 s (432 k-points) on 16 vCPUs (Intel Xeon).", "r²SCAN+rVV10 single point (15 atoms, 192 k-points): 47 s on 16 vCPUs (Intel Xeon).", "Together these used 37 vCPU-minutes."]}}